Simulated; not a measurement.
{"formula": "Sr3PtO6", "space_group": "R-3", "property": "band gap", "method": {"name": "HSE06, without phonons or spin–orbit coupling", "program": "dft", "known_error": "In our one test on a magnet of a 4d or 5d metal HSE06's gap was about 2 eV wider than the measured one, and in 44 magnetic insulators of 3d metals it missed by 0.7 eV on average."}, "notes": ["The least direct gap is taken within one spin.", "HSE06 with spin–orbit coupling isn't set up here for magnets.", "Spin–orbit coupling, which is left out, may change this gap.", "Coordinates of k are in the reciprocal axes of the conventional cell.", "The remaining notes are on the crystal's structure and ground state.", "Without a U, r²SCAN can turn an insulating oxide or halide with moments into a metal.", "The magnetic orders were compared without spin–orbit coupling, which is strong on Pt, and can change which is lowest.", "r²SCAN can give a metal moments that are too large, or that the real one lacks, and can choose the wrong order."], "caution": "Some of these results are doubtful; see the notes after them.", "values": {"band_gap_eV": 0.52, "gap_type": "indirect", "valence_top_at": "Γ", "conduction_bottom_at": "zone-boundary point k = (0.5, 0.5, 0)", "least_direct_gap_eV": 0.71, "least_direct_gap_at": "Γ", "band_gap_with_spin_orbit_eV": null, "sizes_of_the_largest_moments_within_atomic_spheres_μB": {"Pt": 0.72, "O": 0.16}}, "structure": {"cell": {"a": 9.88, "c": 11.34}, "sites": [["Sr", "18f", 0.0409, 0.2696, 0.2014], ["Pt", "3a", 0, 0, 0], ["Pt", "3b", 0, 0, 0.5], ["O", "18f", 0.0266, 0.175, 0.9006], ["O", "18f", 0.0264, 0.1779, 0.405]], "relaxed_in": "r²SCAN", "starting_structure": "a calculated one from the Alexandria database"}, "ground_state": {"method": "r²SCAN", "program": "dft", "energy_above_hull_meV_per_atom": 63, "band_gap_eV": 0.0, "band_gap_with_spin_orbit_eV": 0.0, "magnetic_order": "ferromagnetic"}, "notes_on_the_results": {"notes": ["Both edges belong to the minority spin.", "HSE06 can hold up moments and open a false gap in a compound of a 4d or 5d metal that is really a metal, as many ruthenates and molybdates are.", "The structure was relaxed as a metal's, since r²SCAN leaves it no gap.", "The remaining notes are on the crystal's structure and ground state.", "Spin–orbit coupling takes the ground state's density of states at the Fermi level from 0.61 to 0.30 per eV per atom. So large a change may come from a sharp peak, and is then unreliable.", "By the formula's charges, its Pt has four 5d electrons, and in an octahedron spin–orbit coupling usually leaves such an ion with no moment (J = 0). So the real crystal may well have no moments on Pt, and no order of them. In our tests K₂OsBr₆ and Ba₂YIrO₆ kept their moments even with the coupling, though both are really non-magnetic (Warzanowski et al., doi:10.1103/PhysRevB.108.125120, 2023; and Hammerath et al., arXiv:1707.06027, 2017)."]}, "run_times": {"this_property": ["HSE06 single point with band energies, 2 runs (20 atoms, 54 k-points, spin-polarised): 10 min (bands at 3 k-points) and 12 min (bands at 8 k-points) on 16 vCPUs (AMD EPYC).", "HSE06 single point with band energies (20 atoms, 54 k-points, bands at 8 k-points, spin-polarised): 6.2 min on 32 vCPUs (AMD EPYC).", "PBEsol+U single point, 4 runs (20 atoms, 3×3×3 k-mesh, spin-polarised): 16 to 31 s each on 4 vCPUs (AMD EPYC), summing to 97 s.", "PBEsol+U search for the lowest filling of the orbitals (20 atoms, 3×3×3 k-mesh, spin-polarised, light settings): 4.5 min on 4 vCPUs (AMD EPYC).", "Together these used 9.8 vCPU-hours."]}}